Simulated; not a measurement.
{"formula": "CsMoH2Cl8", "space_group": "P-1", "property": "altermagnetism and spin splitting", "method": {"name": "r²SCAN+U+rVV10 (U = 2.7 eV on Mo)", "program": "dft", "known_error": "Its classing of a given order agreed with a second analysis for all 137 antiferromagnets in our tests, so it is as sure as the calculated order and structure."}, "notes": ["The remaining notes are on the crystal's structure and ground state.", "r²SCAN+U+rVV10 can choose the wrong magnetic order, or give one to a crystal that really has none."], "caution": "The crystal's structure or ground state is in some doubt; see the notes after the results.", "values": {"is_altermagnet": false, "largest_spin_moment_within_a_sphere_μB": 0.77}, "structure": {"cell": {"a": 6.182, "b": 6.283, "c": 8.813, "alpha": 60.97, "beta": 91.52, "gamma": 81.65}, "sites": [["Cs", "1a", 0, 0, 0], ["Mo", "1b", 0, 0, 0.5], ["H", "2i", 0.3824, 0.4594, 0.7209], ["Cl", "2i", 0.2116, 0.69, 0.4574], ["Cl", "2i", 0.105, 0.3055, 0.2417], ["Cl", "2i", 0.3057, 0.0092, 0.6529], ["Cl", "2i", 0.4475, 0.3341, 0.8882]], "relaxed_in": "r²SCAN+U+rVV10 (U = 2.7 eV on Mo)", "starting_structure": "a calculated one from the Alexandria database"}, "ground_state": {"method": "r²SCAN+U+rVV10", "program": "dft", "energy_above_hull_meV_per_atom": 7, "magnetic_order": "antiferromagnetic"}, "notes_on_the_results": {"notes": ["In the calculated order, spins are parallel out to 6.18 Å, and opposed in all of the Mo–Mo pairs at 6.28 Å and in all at 7.96 Å. The real crystal's pattern can be another.", "It isn't an altermagnet, since a translation takes one spin's atoms to the other's, which makes the two spins' bands the same at every k-point. None of the orders that were searched is one.", "The remaining notes are on the crystal's structure and ground state.", "The crystal's relaxation moved far from the starting structure.", "The crystal's strongest bonds, judged by their lengths, formed layers before its relaxation, and now form a three-dimensional network.", "The gap in r²SCAN+U+rVV10 may be too narrow, but a U on Mo or W can also open a gap in a crystal that is really a metal."]}}